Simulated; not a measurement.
{"formula": "Pa2PuS6", "space_group": "C2/m", "property": "electric field gradients and quadrupole couplings", "method": {"name": "r²SCAN+rVV10", "program": "dft", "known_error": "In our tests on 74 crystals, none a known magnet or with a U, 83 quadrupole couplings lay typically 10% from the measured ones, but small ones can be far off, and in four salts with nearly degenerate d orbitals Fe's Mössbauer splittings were mostly 1.6 to 3 times too large."}, "notes": ["The gradients are for atoms at rest. Vzz is the tensor's principal value of largest size. A coupling is the size of eQVzz/h, for the isotope's tabulated quadrupole moment Q (Stone, IAEA, INDC(NDS)-0833, 2021). A site's number counts its element's sites in the structure's order.", "Spin–orbit coupling is left out, which can move the gradients at and beside Pa and Pu. In our tests it moved some heavy elements' by next to nothing, and Bi's in Bi₂Se₃ by over half.", "The gradients are those of the magnetic state, whose order, uneven filling of the orbitals or slight distortion can give a site a gradient or an asymmetry that the structure's symmetry forbids. Where it makes a site's atoms differ, the largest is given. An NQR line leaves out the hyperfine field of that order, which would split it.", "The remaining notes are on the crystal's structure and ground state.", "Few compounds of Pa have been made, so a missing competing phase is likelier than usual.", "A partly filled 5f shell has several states in r²SCAN, and a calculation can end in one that is up to 0.1 eV per atom above the lowest, with another gap and another ranking of the magnetic orders.", "The ground state's moments on protactinium and plutonium are the spins alone, without the orbital moments that spin–orbit coupling brings. The real moments on protactinium and plutonium, and their order, may be quite different, or they may vanish.", "r²SCAN puts the filled 5f levels of protactinium and plutonium too high and the empty ones too low, which can close a gap, and then makes its magnetic order unreliable.", "r²SCAN+rVV10 can give a metal moments that are too large, or that the real one lacks, and can choose the wrong order."], "caution": "Some of these results are doubtful; see the notes after them.", "values": {"sites": {"Pa": {"Vzz_1e21_V_per_m2": null}, "Pu": {"Vzz_1e21_V_per_m2": null}, "S1": {"Vzz_1e21_V_per_m2": 0.58, "asymmetry": 0.92, "Vzz_axis": "at 79° to its shortest bond (to Pa)", "isotope": "33S", "quadrupole_coupling_size_MHz": 0.966, "highest_NQR_line_MHz": 0.547}, "S2": {"Vzz_1e21_V_per_m2": 0.53, "asymmetry": 0.33, "Vzz_axis": "at 61° to its shortest bond (to Pa)", "isotope": "33S", "quadrupole_coupling_size_MHz": 0.893, "highest_NQR_line_MHz": 0.454}, "S3": {"Vzz_1e21_V_per_m2": -1.6, "asymmetry": 0.59, "Vzz_axis": "towards a neighbouring Pa", "isotope": "33S", "quadrupole_coupling_size_MHz": 2.68, "highest_NQR_line_MHz": 1.41}}}, "structure": {"cell": {"a": 13.462, "b": 4.083, "c": 9.194, "beta": 98.23}, "sites": [["Pa", "4i", 0.3365, 0, 0.6671], ["Pu", "2a", 0, 0, 0], ["S", "4i", 0.0333, 0, 0.3098], ["S", "4i", 0.2994, 0, 0.3661], ["S", "4i", 0.3599, 0, 0.9529]], "relaxed_in": "r²SCAN+rVV10", "starting_structure": "a calculated one from the Alexandria database"}, "ground_state": {"method": "r²SCAN+rVV10", "program": "dft", "energy_above_hull_meV_per_atom": 134, "magnetic_order": "ferromagnetic", "kind_of_order_is_decided_in_this_method": false}, "notes_on_the_results": {"notes": ["In 10²¹ V/m², Vzz comes out as +30.3 (asymmetry 0.12) at Pa and +30.9 (asymmetry 0.12) at Pu. That isn't given as a value, since the f shell may be partly filled, and this calculation can't be relied on for which of its orbitals are filled.", "By Löwdin's projections, S1's p orbital along the axis of Vzz holds 1.51 electrons, and the two across it 1.48 each on average; S2's p orbital along the axis of Vzz holds 1.50 electrons, and the two across it 1.48 each on average; S3's p orbital along the axis of Vzz holds 1.49 electrons, and the two across it 1.50 each on average. These counts move charge from anions to cations, so they compare only between sites with like neighbours, and to about 0.03 electron. In our tests an imbalance of under 0.2 electron followed the gradient poorly.", "Where the asymmetry is near 1, Vzz's sign and axis say little.", "The remaining notes are on the crystal's structure and ground state.", "The magnetic order is undecided, since the lowest states are too close to rank with confidence."]}, "run_times": {"this_property": ["r²SCAN+rVV10 single point with electric field gradients, 2 runs (9 atoms, spin-polarised): 4.5 min (864 k-points) and 5.3 min (1,620 k-points) on 16 vCPUs (Intel Xeon).", "r²SCAN+rVV10 single point (9 atoms, 384 k-points, spin-polarised): 2.5 min on 16 vCPUs (Intel Xeon).", "Together these used 3.3 vCPU-hours."]}}